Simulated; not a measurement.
{"formula": "CuMg7O8", "space_group": "P4/mmm", "property": "lattice thermal conductivity", "of": {"temperature_K": 300}, "method": {"name": "harmonic phonons by finite displacements in r²SCAN", "program": "Our DFT code for the forces and phonopy 4.13 for the interpolation, with our own scripts for the force constants and sums", "known_error": "In our tests of r²SCAN, 11 of 136 crystals with a measured structure had an imaginary mode, and in 7 crystals whose lowest mode was at 20i to 73i cm⁻¹, VASP's lay within 9 cm⁻¹ of it."}, "notes": ["The electrons are smeared by 0.15 eV, which weakens any anomaly that comes from the Fermi surface.", "The k-points can move a metal's low modes far: in our tests a denser mesh raised one by half in one metal, and made a large imaginary one real in another.", "The spectrum is that of this magnetic state, and weak moments that the real metal lacks could hide an instability.", "The remaining notes are on the crystal's structure and ground state.", "Without a U, r²SCAN can turn an insulating oxide or halide with moments into a metal.", "r²SCAN can give a metal moments that are too large, or that the real one lacks, and can choose the wrong order."], "caution": "Some of these results are doubtful; see the notes after them.", "values": {"conductivity_W_per_m_K": null}, "structure": {"cell": {"a": 4.211, "c": 8.382}, "sites": [["Cu", "1a", 0, 0, 0], ["Mg", "1b", 0, 0, 0.5], ["Mg", "1c", 0.5, 0.5, 0], ["Mg", "1d", 0.5, 0.5, 0.5], ["Mg", "4i", 0, 0.5, 0.248], ["O", "2e", 0, 0.5, 0.5], ["O", "2f", 0, 0.5, 0], ["O", "2g", 0, 0, 0.2507], ["O", "2h", 0.5, 0.5, 0.2492]], "relaxed_in": "r²SCAN", "starting_structure": "a calculated one, made by putting other elements into a structure from the Materials Project or the Crystallography Open Database and relaxing it with the learned potential PET-OMat"}, "ground_state": {"method": "r²SCAN", "program": "our DFT code", "energy_above_hull_meV_per_atom": 22, "magnetic_order": "ferromagnetic", "kind_of_order_is_decided_in_this_method": false}, "notes_on_the_results": {"notes": ["No conductivity was calculated, since the Boltzmann equation needs every phonon to be real.", "The imaginary modes weren't calculated again with more k-points, although too few can make one where the bands are steep.", "There are imaginary modes at 4 of the 6 wavevectors that were calculated. The lowest calculated mode is 520i cm⁻¹ at A. It has 100% of its kinetic energy on O, and moves the atoms mostly perpendicular to c. O moves furthest. So in r²SCAN the crystal would distort at 0 K, but that functional can invent such a mode in a magnetic metal. In our test it gave a stable ferromagnet (hcp Co) a mode of about 250i cm⁻¹ in two codes, where PBEsol has a real one at 266 cm⁻¹.", "The remaining notes are on the crystal's structure and ground state.", "The magnetic order is undecided, since the lowest states are too close to rank with confidence.", "The Cu ions lie on a symmetry axis and, by a rough count from the net moment, may have their d level partly filled, and no run started from a Jahn–Teller distortion that alternates from ion to ion. So r²SCAN could have missed a gap that needs such a distortion, or an order of the orbitals or charges.", "The ground state's Fermi level lies about 1.2 eV below a gap of about 1.9 eV, with 1 hole between them for every 16 atoms."]}, "run_times": {"this_property": ["Our DFT code, r²SCAN single point, 49 runs (spin-polarised): from 14 s (16 atoms, 512 k-points) to 4.0 min (32 atoms, 256 k-points) on 16 vCPUs, summing to 85 min.", "phonopy, phonon spectrum and thermal properties from given force constants (16 atoms): 2 s on 4 vCPUs (Intel Xeon).", "phonopy, phonon density of states from given force constants (16 atoms): 2 s on 4 vCPUs (Intel Xeon).", "Together these used 23 vCPU-hours."]}}